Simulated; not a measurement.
{"formula": "Cu2AgAu4", "space_group": "Pbam", "property": "Mössbauer parameters", "of": {"nucleus": "197Au"}, "method": {"name": "r²SCAN", "program": "dft", "known_error": "Those of linear gold(I) were 11 to 38% too small, and those of square-planar gold(III) up to 1.9 mm/s off, most of all where the measured one is near zero."}, "notes": ["Spin–orbit coupling is left out, which can move the gradients at and beside Au. In our tests it moved some heavy elements' by next to nothing, and Bi's in Bi₂Se₃ by over half.", "Where the asymmetry is near 1, the signs and Vzz's axis say little."], "caution": "Some of these results are doubtful; see the notes after them.", "structure": {"cell": {"a": 5.373, "b": 10.338, "c": 4.183}, "sites": [["Cu", "4g", 0.167, 0.1458, 0], ["Ag", "2b", 0, 0, 0.5], ["Au", "4g", 0.1822, 0.4041, 0], ["Au", "4h", 0.0786, 0.7258, 0.5]], "relaxed_in": "r²SCAN", "starting_structure": "a calculated one from the Alexandria database"}, "values": {"sites": {"Au1": {"isomer_shift_mm_per_s": null, "quadrupole_splitting_mm_per_s": 0.69, "Vzz_1e21_V_per_m2": 6.43, "asymmetry": 0.28, "Vzz_axis": "along c"}, "Au2": {"isomer_shift_mm_per_s": null, "quadrupole_splitting_mm_per_s": -1.31, "Vzz_1e21_V_per_m2": -11.0, "asymmetry": 0.9, "Vzz_axis": "along a (towards a neighbouring Au)"}}}, "ground_state": {"method": "r²SCAN", "program": "dft", "energy_above_hull_meV_per_atom": 78, "magnetic_order": "none"}, "notes_on_the_results": {"notes": ["The parameters are for atoms at rest. Velocities are for the γ ray of 77.3 keV. The splitting has the sign of eQVzz, for the ground level's tabulated quadrupole moment Q of +547 mb (Stone, IAEA, INDC(NDS)-0833, 2021). A site's number counts its element's sites in the structure's order.", "At Au1 the isomer shift comes out as +1.42 mm/s.", "At Au2 the isomer shift comes out as +1.08 mm/s.", "At Au2, a coarser mesh of k-points changes the quadrupole splitting by 0.07 mm/s.", "By Löwdin's projections in the DFT code, Au1's d orbitals hold 9.78 electrons, and dxy + dx²−y² − (dxz + dyz)/2 − dz² is −0.03, with z along the axis of Vzz; Au2's d orbitals hold 9.78 electrons, and dxy + dx²−y² − (dxz + dyz)/2 − dz² is +0.03, with z along the axis of Vzz. These counts move charge from anions to cations, so they compare only between sites with like neighbours, and to about 0.03 electron. A positive imbalance makes Vzz more positive, but uneven p orbitals, which aren't counted, often outweigh it.", "The isomer shift is against a source in Pt, from the density at the nucleus by a straight line that is fitted to the measured shifts of 12 sites. It misses those by nearly a fifth of their range, so the shift isn't given as a value."]}, "run_times": {"this_property": ["r²SCAN single point with electric field gradients (14 atoms, 780 k-points): 2.4 min on 4 vCPUs (Intel Xeon).", "r²SCAN single point with electric field gradients on a coarser k-mesh as a check (14 atoms, 378 k-points): 1.7 min on 4 vCPUs (Intel Xeon).", "r²SCAN single point (14 atoms, 378 k-points): 25 s on 16 vCPUs (Intel Xeon).", "Together these used 23 vCPU-minutes."]}}